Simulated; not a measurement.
{"formula": "C6H21Cl3N2", "space_group": "P2_1", "property": "Bader charges", "method": {"name": "r²SCAN+rVV10, with Bader's analysis of the density", "program": "our DFT code", "known_error": "In our tests on over 100 crystals, our DFT code's and VASP's mean charges of an element differed by 0.01 e in the median, and by about 0.3 e at most, in perchlorates, where our DFT code's match a calculation with all the electrons."}, "notes": ["Sites are numbered by element in the order of the structure's list, and are given only where an element's atoms differ by 0.05 e or more.", "A Bader charge is not an oxidation state: in a salt it's usually smaller, and in an alloy it also counts how the atoms share the space.", "Our own script averages the atoms' charges, and gives any maximum of the density on a bond between two like atoms of a non-metal or metalloid to those atoms.", "The remaining notes are on the crystal's structure and ground state.", "In a crystal of molecules, the gap in r²SCAN+rVV10 was typically 35 to 45% narrower than by G₀W₀ in our tests."], "structure": {"cell": {"a": 5.319, "b": 10.13, "c": 11.111, "beta": 91.29}, "sites": [["C", "2a", 0.1127, 0, 0.4559], ["C", "2a", 0.1081, 0.6603, 0.8393], ["C", "2a", 0.155, 0.1358, 0.6377], ["C", "2a", 0.1716, 0.8931, 0.8951], ["C", "2a", 0.1954, 0.2723, 0.0325], ["C", "2a", 0.2231, 0.6523, 0.4922], ["H", "2a", 0.0215, 0.4426, 0.598], ["H", "2a", 0.0365, 0.0887, 0.186], ["H", "2a", 0.0505, 0.1744, 0.7131], ["H", "2a", 0.0723, 0.9868, 0.9007], ["H", "2a", 0.0915, 0.2402, 0.9521], ["H", "2a", 0.1219, 0.3147, 0.2085], ["H", "2a", 0.1139, 0.4894, 0.3969], ["H", "2a", 0.1355, 0.7259, 0.549], ["H", "2a", 0.1953, 0.0775, 0.4017], ["H", "2a", 0.2128, 0.6268, 0.9189], ["H", "2a", 0.2357, 0.6765, 0.7655], ["H", "2a", 0.2602, 0.9371, 0.4939], ["H", "2a", 0.2393, 0.2156, 0.5867], ["H", "2a", 0.2849, 0.3671, 0.0167], ["H", "2a", 0.2655, 0.8703, 0.9808], ["H", "2a", 0.3002, 0.0678, 0.6697], ["H", "2a", 0.3079, 0.8961, 0.8235], ["H", "2a", 0.3158, 0.6993, 0.4171], ["H", "2a", 0.335, 0.1985, 0.0585], ["H", "2a", 0.3564, 0.5935, 0.545], ["H", "2a", 0.4239, 0.7805, 0.1913], ["N", "2a", 0.0157, 0.2876, 0.1318], ["N", "2a", 0.0225, 0.564, 0.444], ["Cl", "2a", 0.3443, 0.3298, 0.3597], ["Cl", "2a", 0.35, 0.6297, 0.1482], ["Cl", "2a", 0.4896, 0.916, 0.2304]], "relaxed_in": "r²SCAN+rVV10", "starting_structure": "a measured one from the Crystallography Open Database"}, "values": {"mean_charges_e": {"C": 0.24, "H": 0.13, "N": -1.1, "Cl": -0.67}, "charges_of_unlike_sites_e": {"H1": 0.07, "H2": 0.07, "H3": 0.09, "H4": 0.08, "H5": 0.08, "H6": 0.48, "H7": 0.48, "H8": 0.07, "H9": 0.09, "H10": 0.09, "H11": 0.07, "H12": 0.08, "H13": 0.08, "H14": 0.08, "H15": 0.07, "H16": 0.08, "H17": 0.09, "H18": 0.08, "H19": 0.07, "H20": 0.07, "H21": 0.41, "Cl1": -0.76, "Cl2": -0.67, "Cl3": -0.59}, "mean_basin_volumes_Å3": {"C": 9.3, "H": 5.7, "N": 8.9, "Cl": 34.4}}, "ground_state": {"method": "r²SCAN+rVV10", "program": "our DFT code", "energy_above_hull_meV_per_atom": 89, "magnetic_order": "none"}, "notes_on_the_results": {"notes": ["The remaining notes are on the crystal's structure and ground state.", "Its volume ends 5% smaller than in the measured structure from which it began. The calculation leaves out thermal and zero-point expansion."]}, "run_times": {"this_property": ["Our DFT code, r²SCAN+rVV10 single point with Bader charges (64 atoms, 72 k-points): 72 s on 16 vCPUs (Intel Xeon)."]}}